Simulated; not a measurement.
{"formula": "WRu3", "space_group": "I4/mmm", "property": "Bader charges", "method": {"name": "r²SCAN, with Bader's analysis of the density", "program": "our DFT code", "known_error": "In our tests on over 100 crystals, our DFT code's and VASP's mean charges of an element differed by 0.01 e in the median, and by about 0.3 e at most, in perchlorates, where our DFT code's match a calculation with all the electrons."}, "notes": ["A Bader charge is not an oxidation state: in a salt it's usually smaller, and in an alloy it also counts how the atoms share the space.", "Our own script averages the atoms' charges, and gives any maximum of the density on a bond between two like atoms of a non-metal or metalloid to those atoms.", "Electrons between the atoms, as in an electride, count as an atom's unless the density has a maximum there.", "The values leave out spin–orbit coupling."], "caution": "The crystal's structure or ground state is in some doubt; see the notes after the results.", "structure": {"cell": {"a": 3.829, "c": 15.378}, "sites": [["W", "4e", 0, 0, 0.1238], ["Ru", "4c", 0, 0.5, 0], ["Ru", "4d", 0, 0.5, 0.25], ["Ru", "4e", 0, 0, 0.374]], "relaxed_in": "r²SCAN", "starting_structure": "a calculated one from the Alexandria database"}, "values": {"mean_charges_e": {"W": 0.9, "Ru": -0.3}, "mean_basin_volumes_Å3": {"W": 13.3, "Ru": 14.4}}, "ground_state": {"method": "r²SCAN", "program": "our DFT code", "energy_above_hull_meV_per_atom": 59, "magnetic_order": "none"}, "notes_on_the_results": {"notes": ["The remaining notes are on the crystal's structure and ground state.", "The crystal lies 59 meV per atom above another structure of this formula, one from the Materials Project in space group P6_3/mmc."]}, "run_times": {"this_property": ["Our DFT code, r²SCAN single point with Bader charges (8 atoms, 800 k-points): 20 s on 4 vCPUs (AMD EPYC)."]}}